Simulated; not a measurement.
{"formula": "Mg5RhAg4", "space_group": "P4/mmm", "property": "Bader charges", "method": {"name": "r²SCAN, with Bader's analysis of the density", "program": "our DFT code", "known_error": "In our tests on over 100 crystals, our DFT code's and VASP's mean charges of an element differed by 0.01 e in the median, and by about 0.3 e at most, in perchlorates, where our DFT code's match a calculation with all the electrons."}, "notes": ["Sites are numbered by element in the order of the structure's list, and are given only where an element's atoms differ by 0.05 e or more.", "A Bader charge is not an oxidation state: in a salt it's usually smaller, and in an alloy it also counts how the atoms share the space.", "Our own script averages the atoms' charges, and gives any maximum of the density on a bond between two like atoms of a non-metal or metalloid to those atoms.", "Electrons between the atoms, as in an electride, count as an atom's unless the density has a maximum there."], "values": {"mean_charges_e": {"Mg": 1.56, "Rh": -1.98, "Ag": -1.45}, "charges_of_unlike_sites_e": {"Ag1": -1.55, "Ag2": -1.36}, "mean_basin_volumes_Å3": {"Mg": 6.0, "Rh": 27.8, "Ag": 28.8}}, "structure": {"cell": {"a": 3.222, "c": 16.672}, "sites": [["Mg", "1a", 0, 0, 0], ["Mg", "2g", 0, 0, 0.2057], ["Mg", "2g", 0, 0, 0.4138], ["Rh", "1d", 0.5, 0.5, 0.5], ["Ag", "2h", 0.5, 0.5, 0.1026], ["Ag", "2h", 0.5, 0.5, 0.3097]], "relaxed_in": "r²SCAN", "starting_structure": "a calculated one from the Alexandria database"}, "ground_state": {"method": "r²SCAN", "program": "our DFT code", "energy_above_hull_meV_per_atom": 4, "magnetic_order": "none"}, "run_times": {"this_property": ["Our DFT code, r²SCAN single point with Bader charges (10 atoms, 484 k-points): 17 s on 4 vCPUs (AMD EPYC)."]}}